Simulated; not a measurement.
{"formula": "YMnZn11", "space_group": "C2/m", "property": "plasma frequency and Fermi velocity", "method": {"name": "r²SCAN", "program": "The DFT code and BoltzTraP2 26.3.1", "known_error": "In our tests on 28 metals, its plasma frequencies missed the measured ones by 13% in the median and were mostly too high, most of all in the magnets Fe and FeSn, at 1.7 and 2.6 times the measured."}, "notes": ["BoltzTraP2 interpolated the bands from 6562 irreducible k-points. The sums over the Fermi surface are at 300 K, without spin–orbit coupling, averaged over magnetic domains. The plasma frequency is Drude's, unscreened. All electrons are taken to have one mean free path λ, which isn't calculated. Correlations that make electrons heavier are left out.", "These are the figures of the magnetic order that is given, and can change much with that order.", "The remaining notes are on the crystal's structure and ground state.", "r²SCAN can give a metal moments that are too large, or that the real one lacks, and can choose the wrong order."], "values": {"plasma_frequency_eV": 3.57, "rms_fermi_velocity_1e5_m_per_s": 5.83, "resistivity_times_mean_free_path_1e-16_ohm_m2": 24.7, "lowest_plasma_frequency_eV": 3.11, "highest_plasma_frequency_eV": 4.17, "resistivity_times_mean_free_path_along_best_axis_1e-16_ohm_m2": 19.8, "resistivity_times_mean_free_path_along_worst_axis_1e-16_ohm_m2": 29.9}, "structure": {"cell": {"a": 5.12, "b": 12.44, "c": 6.714, "beta": 112.01}, "sites": [["Y", "2a", 0, 0, 0], ["Mn", "2c", 0, 0, 0.5], ["Zn", "2d", 0, 0.5, 0.5], ["Zn", "4e", 0.25, 0.25, 0], ["Zn", "8j", 0.1102, 0.39, 0.2184], ["Zn", "8j", 0.1654, 0.176, 0.3541]], "relaxed_in": "r²SCAN", "starting_structure": "a calculated one from the Alexandria database"}, "ground_state": {"method": "r²SCAN", "program": "dft", "energy_above_hull_meV_per_atom": 28, "magnetic_order": "antiferromagnetic"}, "notes_on_the_results": {"notes": ["The plasma frequency is 4.17 eV at 13° from [10−1], 3.36 at 4° from [101] and 3.11 along b, with a root mean square of 3.57. On their own k-mesh, these sums have 0.22 states per eV and atom at the Fermi level.", "The resistivity times λ is 19.8 × 10⁻¹⁶ Ω m² at 11° from [10−1], 26.7 at 5° from [101] and 29.9 along b, with a harmonic mean of 24.7."]}, "run_times": {"this_property": ["r²SCAN single point with band energies, 22 runs (26 atoms, 280 k-points, spin-polarised): from 2.6 min (bands at 123 k-points) to 5.8 min (bands at 657 k-points) on 16 vCPUs (AMD EPYC), summing to 96 min.", "BoltzTraP2, band interpolation and Boltzmann transport, 4 runs (26 atoms, 14 bands): from 5 s (123 irreducible k-points) to 31 s (2,438 irreducible k-points) on 4 vCPUs (AMD EPYC), summing to 52 s.", "BoltzTraP2, band interpolation and Boltzmann transport (26 atoms, 14 bands, 6,562 irreducible k-points): 2.6 min on 32 vCPUs (AMD EPYC).", "Together these used 27 vCPU-hours."]}}